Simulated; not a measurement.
{"formula": "SmTiO3Cl", "space_group": "C2/m", "property": "electronic permittivity and Born charges", "method": {"name": "HSE06 perturbation theory, with the ions held, on the structure from r²SCAN", "program": "our DFT code", "known_error": "In our tests of HSE06 on 19 crystals without moments, the electronic permittivity was typically 2% from the measured one, and at worst 35% too low, but no tested crystal had 4f in the core."}, "notes": ["The indices and the reflectance, at normal incidence, hold well below the gap and above the vibrations, and the polarisability is by Clausius and Mossotti's relation. A single permittivity is a mean over directions, and the single index and the reflectance follow from the mean electronic permittivity. The principal indices are listed lowest first, and the birefringence is their spread.", "Tensors have x along a and y in the plane of a and b, and a Born tensor is that of the atom at its site's listed position, with a row for each direction of the field. An element's sites are numbered in the structure's order.", "The structure's stability wasn't tested in HSE06.", "The remaining notes are on the crystal's structure and ground state.", "Sm is calculated as trivalent, with its 4f electrons held in the core, so their moment and levels are left out. Its PAW file is pslibrary's, regenerated with an added f projector that was set by agreement with VASP.", "Sm's empty 4f level may really lie below the conduction band, and narrow the gap.", "The gap in r²SCAN is usually too narrow, unless a real 4f level lies inside it."], "values": {"electronic_permittivity": 4.03, "refractive_index": 2.01, "principal_refractive_indices": [1.956, 2.017, 2.046], "birefringence": 0.09, "reflectance_below_the_gap": 0.112, "electronic_polarisability_Å3_per_formula_unit": 11.2, "electronic_permittivity_tensor": [[4.16, 0, -0.1], [0, 4.07, 0], [-0.1, 0, 3.85]], "born_charges_e": [{"site": "Sm", "mean": 4.06, "tensor": [[3.77, 0, 0.36], [0, 4.3, 0], [0.01, 0, 4.13]]}, {"site": "Ti", "mean": 5.09, "tensor": [[5.94, 0, -0.78], [0, 5.29, 0], [-0.32, 0, 4.05]]}, {"site": "O1", "mean": -2.63, "tensor": [[-2.1, 0, -0.3], [0, -4.26, 0], [-0.34, 0, -1.54]]}, {"site": "O2", "mean": -2.61, "tensor": [[-2.0, 0, 1.21], [0, -3.18, 0], [0.91, 0, -2.64]]}, {"site": "O3", "mean": -2.57, "tensor": [[-4.24, 0, -0.52], [0, -1.04, 0], [-0.34, 0, -2.42]]}, {"site": "Cl", "mean": -1.35, "tensor": [[-1.36, 0, 0.04], [0, -1.1, 0], [0.08, 0, -1.57]]}]}, "structure": {"cell": {"a": 9.767, "b": 3.945, "c": 10.098, "beta": 106.68}, "sites": [["Sm", "4i", 0.22, 0, 0.2055], ["Ti", "4i", 0.3794, 0, 0.5659], ["O", "4i", 0.1682, 0, 0.4385], ["O", "4i", 0.3519, 0, 0.7408], ["O", "4i", 0.4235, 0, 0.3793], ["Cl", "4i", 0.1124, 0, 0.9033]], "relaxed_in": "r²SCAN", "starting_structure": "a measured one from the Crystallography Open Database"}, "ground_state": {"method": "r²SCAN", "program": "our DFT code", "energy_above_hull_meV_per_atom": 0, "magnetic_order_without_4f_moments": "none"}, "notes_on_the_results": {"notes": ["The field's first k-mesh was too coarse, so HSE06's response is from a finer one."]}, "run_times": {"this_property": ["Our DFT code, HSE06 single point (12 atoms, 16 k-points): 32 s on 16 vCPUs (AMD EPYC).", "Our DFT code, HSE06 DFPT permittivity and Born charges with their ground state, 2 runs (12 atoms): 5.7 min (16 k-points) and 7.4 min (54 k-points) on 16 vCPUs (AMD EPYC).", "Together these used 3.6 vCPU-hours."]}}